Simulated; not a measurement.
{"formula": "C8H8BF2LiN2O4", "space_group": "P2_1/m", "property": "electric field gradients and quadrupole couplings", "method": {"name": "r²SCAN+rVV10", "program": "dft", "known_error": "In our tests on 74 crystals, 83 quadrupole couplings of various elements lay typically 10% from the measured ones, and within 25% four times in five, though small ones can be far off."}, "notes": ["The gradients are for atoms at rest. Vzz is the tensor's principal value of largest size. A coupling is the size of eQVzz/h, for the isotope's tabulated quadrupole moment Q (Stone, IAEA, INDC(NDS)-0833, 2021). A site's number counts its element's sites in the structure's order.", "Our tests had no ²H, and no ¹⁴N in a molecule. Where water or a CH₃, NH₃ or NH₄ group turns, a measured coupling is an average, and can be far smaller.", "The remaining notes are on the crystal's structure and ground state.", "The gap in r²SCAN+rVV10 is typically 20 to 30% too narrow, by our tests."], "caution": "The crystal's structure or ground state is in some doubt; see the notes after the results.", "values": {"sites": {"Li": {"Vzz_1e21_V_per_m2": 0.154, "asymmetry": 0.33, "isotope": "7Li", "quadrupole_coupling_size_MHz": 0.149, "highest_NQR_line_MHz": 0.076}, "B": {"Vzz_1e21_V_per_m2": 0.34, "asymmetry": 0.29, "Vzz_axis": "along b", "isotope": "11B", "quadrupole_coupling_size_MHz": 0.331, "highest_NQR_line_MHz": 0.168}, "C1": {"Vzz_1e21_V_per_m2": -4.22, "asymmetry": 0.01}, "C2": {"Vzz_1e21_V_per_m2": 1.46, "asymmetry": 0.65}, "C3": {"Vzz_1e21_V_per_m2": 2.17, "asymmetry": 0.26}, "C4": {"Vzz_1e21_V_per_m2": 3.43, "asymmetry": 0.75}, "O1": {"Vzz_1e21_V_per_m2": -14.2, "asymmetry": 0.03, "isotope": "17O", "quadrupole_coupling_size_MHz": 8.77, "highest_NQR_line_MHz": 2.63}, "O2": {"Vzz_1e21_V_per_m2": 10.9, "asymmetry": 0.14, "isotope": "17O", "quadrupole_coupling_size_MHz": 6.74, "highest_NQR_line_MHz": 2.02}, "N": {"Vzz_1e21_V_per_m2": -7.19, "asymmetry": 0.04, "isotope": "14N", "quadrupole_coupling_size_MHz": 3.55, "highest_NQR_line_MHz": 2.7}, "H1": {"Vzz_1e21_V_per_m2": 2.72, "asymmetry": 0.05, "isotope": "2H", "quadrupole_coupling_size_MHz": 0.188, "highest_NQR_line_MHz": 0.143}, "H2": {"Vzz_1e21_V_per_m2": 2.72, "asymmetry": 0.05, "isotope": "2H", "quadrupole_coupling_size_MHz": 0.188, "highest_NQR_line_MHz": 0.143}, "H3": {"Vzz_1e21_V_per_m2": 2.69, "asymmetry": 0.03, "isotope": "2H", "quadrupole_coupling_size_MHz": 0.186, "highest_NQR_line_MHz": 0.141}, "H4": {"Vzz_1e21_V_per_m2": 2.68, "asymmetry": 0.04, "isotope": "2H", "quadrupole_coupling_size_MHz": 0.185, "highest_NQR_line_MHz": 0.141}, "F1": {"Vzz_1e21_V_per_m2": 14.6, "asymmetry": 0.05}, "F2": {"Vzz_1e21_V_per_m2": 14.9, "asymmetry": 0.03}}}, "structure": {"cell": {"a": 6.195, "b": 15.369, "c": 6.029, "beta": 115.08}, "sites": [["Li", "2e", 0.1846, 0.25, 0.4285], ["B", "2e", 0.6415, 0.25, 0.9575], ["C", "4f", 0.0764, 0.6089, 0.3712], ["C", "4f", 0.1105, 0.5275, 0.03], ["C", "4f", 0.2271, 0.5539, 0.3006], ["C", "4f", 0.4305, 0.2002, 0.1634], ["O", "4f", 0.3341, 0.1568, 0.2631], ["O", "4f", 0.4493, 0.6729, 0.956], ["N", "4f", 0.0425, 0.1524, 0.571], ["H", "4f", 0.0667, 0.5854, 0.9148], ["H", "4f", 0.2443, 0.0092, 0.9956], ["H", "4f", 0.2696, 0.4957, 0.4158], ["H", "4f", 0.393, 0.5895, 0.3446], ["F", "2e", 0.5485, 0.25, 0.7046], ["F", "2e", 0.8874, 0.25, 0.0605]], "relaxed_in": "r²SCAN+rVV10", "starting_structure": "a measured one from the Crystallography Open Database"}, "ground_state": {"method": "r²SCAN+rVV10", "program": "dft", "energy_above_hull_meV_per_atom": 226, "magnetic_order": "none"}, "notes_on_the_results": {"notes": ["By Löwdin's projections, B's p orbital along the axis of Vzz holds 0.56 electrons, and the two across it 0.52 each on average. These counts move charge from anions to cations, so they compare only between sites with like neighbours, and to about 0.03 electron. In our tests an imbalance of under 0.2 electron followed the gradient poorly.", "The remaining notes are on the crystal's structure and ground state.", "Its volume ends 6% smaller than in the measured structure from which it began."]}, "run_times": {"this_property": ["r²SCAN+rVV10 single point with electric field gradients (52 atoms, 72 k-points): 23 s on 16 vCPUs (AMD EPYC).", "r²SCAN+rVV10 single point (52 atoms, 72 k-points): 34 s on 16 vCPUs (AMD EPYC).", "Together these used 15 vCPU-minutes."]}}